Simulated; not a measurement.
{"formula": "Mg2Se3O8", "space_group": "C2/c", "property": "spin–orbit splittings at the band edges", "method": {"name": "r²SCAN with spin–orbit coupling", "program": "dft", "known_error": "In our tests on 11 semiconductors with no atom heavier than tellurium, r²SCAN's split-off energies were typically 5% under the measured ones (in Carrier and Wei, arXiv:cond-mat/0403409), while its gaps are usually too narrow, and its spin splittings have had only one test against measurement (Sakano et al., arXiv:1205.3005)."}, "notes": ["The bands, and so the gap, were made self-consistent with spin–orbit coupling, with no atom moved.", "The crystal has an inversion, which with time reversal keeps every level twofold, so no band's spins are split.", "Coordinates of k are in the reciprocal axes of the conventional cell.", "The remaining notes are on the crystal's structure and ground state.", "The gap in r²SCAN is typically 20 to 30% too narrow, by our tests."], "caution": "The crystal's structure or ground state is in some doubt; see the notes after the results.", "structure": {"cell": {"a": 12.593, "b": 5.251, "c": 11.558, "beta": 100.65}, "sites": [["Mg", "8f", 0.2355, 0.1637, 0.3567], ["Se", "4e", 0, 0.8831, 0.25], ["Se", "8f", 0.1463, 0.1405, 0.0682], ["O", "8f", 0.0773, 0.0771, 0.344], ["O", "8f", 0.1129, 0.1378, 0.637], ["O", "8f", 0.2035, 0.3171, 0.1875], ["O", "8f", 0.2421, 0.4929, 0.4664]], "relaxed_in": "r²SCAN", "starting_structure": "a guess, made by putting other elements into another crystal's structure, and relaxing or resizing it with learned potentials"}, "values": {"r²SCAN_gap_without_the_coupling_eV": 4.45, "r²SCAN_gap_with_the_coupling_eV": 4.44, "valence_top_at": "zone-boundary point k = (0.5, 0.5, −0.5)", "conduction_bottom_at": "near k = (0, 0.39, 0)", "valence_spin_splitting_meV": 0, "valence_spin_splitting_coefficient_α_eV_Å": 0, "conduction_spin_splitting_meV": 0, "conduction_spin_splitting_coefficient_α_eV_Å": 0}, "ground_state": {"method": "r²SCAN", "program": "dft", "energy_above_hull_meV_per_atom": 21, "magnetic_order": "none"}, "notes_on_the_results": {"notes": ["Without the coupling, neither edge is a threefold level that lies clear of the other bands, so no split-off energy is given.", "The remaining notes are on the crystal's structure and ground state.", "Learned potentials relaxed some other structures of this formula and put them higher, and DFT didn't calculate them, so one may still be lower."]}, "run_times": {"this_property": ["r²SCAN+SOC single point with band energies (26 atoms, 24 k-points, with a search for the band edges over many further k-points): 40 s on 16 vCPUs (AMD EPYC)."]}}